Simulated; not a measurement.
{"formula": "BaCaPd2In2", "space_group": "P-3m1", "property": "orbital make-up of the electronic states", "method": {"name": "r²SCAN, with Löwdin's projections of the states", "program": "our DFT code", "known_error": "In our tests on 61 crystals, our DFT code and VASP agreed within 0.05 eV on a centre and 1 point on a share nine times in ten, but another choice of orbitals often changes a share by 10 to 60% of itself, and typically moves a centre by 0.1 eV, or by 0.3 for an early metal's d and 0.7 for a metal's p."}, "notes": ["Our DFT code projects the states on free atoms' orbitals, made orthogonal by Löwdin's method, and our own script averages over energy, so counts and shares are approximate.", "A shell's centre is the mean energy of the middle 80% of its filled states, over all its element's atoms, and its marks are the means around their 10% and 90% points. Its count includes its share of the bonds, so a formally empty shell has one too.", "Energies are from the Fermi level, and states are counted down to −12 eV, or −17 for Ba 5p, In 5s and In 5p. A shell may have gaps between its marks, so its centre is a mean and needn't be a level. Weight in a distant band can pull a mark far out, and the centre too.", "Densities of states are of both spins, and are converged to about 5%, except beside narrow peaks and in dips. Those at the Fermi level are averaged over about 0.1 eV, so beside a steep edge they take in its tail.", "The rest of the states lies in shells that aren't named, such as most elements' outer s, or in no orbital, as between the atoms. Most metals' empty p shells aren't projected on, so their neighbours' counts and shares take in part of that weight.", "The empty d shells of Ba and Ca are projected on for the shares, and not for the counts.", "The d shells of Ba and Ca are wide enough to take in part of the neighbours' states, so their weight at the Fermi level can be too high.", "These states are calculated without spin–orbit coupling, which would split Ba 5p and In 5p."], "structure": {"cell": {"a": 4.822, "c": 7.906}, "sites": [["Ba", "1a", 0, 0, 0], ["Ca", "1b", 0, 0, 0.5], ["Pd", "2d", "1/3", "2/3", 0.3213], ["In", "2d", "1/3", "2/3", 0.6913]], "relaxed_in": "r²SCAN", "starting_structure": "a calculated one from the Alexandria database"}, "values": {"filled_shells": {"Ba 5p": {"electrons_per_atom": 6.0, "centre_eV": -14.02, "lower_mark_eV": -14.1, "upper_mark_eV": -13.9}, "Pd 4d": {"electrons_per_atom": 9.5, "centre_eV": -2.84, "lower_mark_eV": -3.6, "upper_mark_eV": -2.1}, "In 5s": {"electrons_per_atom": 1.5, "centre_eV": -5.46, "lower_mark_eV": -6.9, "upper_mark_eV": -1.5}, "In 5p": {"electrons_per_atom": 2.4, "centre_eV": -2.0, "lower_mark_eV": -4.2, "upper_mark_eV": -0.2}}, "states_at_the_fermi_level_per_eV_per_atom": 0.64, "mean_states_per_eV_per_atom_in_ranges_from_the_fermi_level": {"−1.5 to 0 eV": 0.45, "−0.3 to 0 eV": 0.56, "0 to 0.3 eV": 0.72, "0 to 1.5 eV": 0.57}, "shares_at_the_fermi_level_percent": {"In 5p": 53, "Ba 5d": 15, "Ca 3d": 11, "Pd 4d": 10, "In 5s": 2, "the rest": 10}, "states_at_the_fermi_level_per_eV_per_atom_of_its_element": {"Ba 5d": 0.56, "Ca 3d": 0.41, "Pd 4d": 0.19, "In 5s": 0.039, "In 5p": 1.02}}, "ground_state": {"method": "r²SCAN", "program": "our DFT code", "energy_above_hull_meV_per_atom": 49, "magnetic_order": "none"}, "notes_on_the_results": {"notes": ["Within 1.5 eV of the Fermi level the density of states, per eV and atom and averaged over about 0.1 eV, is highest (0.87) at +0.45 eV. It stays above half of that from −0.42 to +0.83 eV. Within 1.5 eV of the Fermi level it is lowest (0.36) at +1.05 eV."]}, "run_times": {"this_property": ["Our DFT code, r²SCAN single point with density of states, 2 runs (6 atoms, 405 k-points, 2,304-point k-mesh for the density of states): 11 to 25 s each on 16 vCPUs.", "Of these, the runs added for the analysis of the shells (methods run: r²SCAN) used 2.9 vCPU-minutes.", "Of these, the runs added for the analysis of the Fermi level (methods run: r²SCAN) used 6.7 vCPU-minutes.", "A calculation may also rest on runs that weren't added for it."]}}